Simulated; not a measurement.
{"formula": "Tl2IrF6", "space_group": "I4/mmm", "property": "electric field gradients and quadrupole couplings", "method": {"name": "r²SCAN", "program": "dft", "known_error": "These runs use the DFT code's usual PAW data, as the ground state did."}, "notes": ["The gradients are for atoms at rest. Vzz is the tensor's principal value of largest size. A coupling is the size of eQVzz/h, for the isotope's tabulated quadrupole moment Q (Stone, IAEA, INDC(NDS)-0833, 2021). A site's number counts its element's sites in the structure's order.", "Spin–orbit coupling is left out, which can move the gradients at and beside Tl and Ir. In our tests it moved some heavy elements' by next to nothing, and Bi's in Bi₂Se₃ by over half.", "We haven't compared a gradient at Tl with measurement, so the known error doesn't cover it.", "The gradients are those of the magnetic state, whose order, uneven filling of the orbitals or slight distortion can give a site a gradient or an asymmetry that the structure's symmetry forbids. Where it makes a site's atoms differ, the largest is given. An NQR line leaves out the hyperfine field of that order, which would split it.", "The gradient at Ir depends on how its open d shell is filled, which spin–orbit coupling, left out here, can change. In our tests on four salts of Fe with nearly degenerate d orbitals, the splittings were mostly 1.6 to 3 times too large.", "The remaining notes are on the crystal's structure and ground state.", "The magnetic orders were compared without spin–orbit coupling, which is strong on Ir, and can change which is lowest.", "r²SCAN can choose the wrong magnetic order, or give one to a crystal that really has none."], "caution": "The crystal's structure or ground state is in some doubt; see the notes after the results.", "structure": {"cell": {"a": 5.911, "c": 9.014}, "sites": [["Tl", "4d", 0, 0.5, 0.25], ["Ir", "2a", 0, 0, 0], ["F", "4e", 0, 0, 0.2205], ["F", "8h", 0.2305, 0.2305, 0]], "relaxed_in": "r²SCAN", "starting_structure": "a calculated one from the Alexandria database"}, "values": {"sites": {"Tl": {"Vzz_1e21_V_per_m2": 2.65, "asymmetry": 0.0}, "Ir": {"Vzz_1e21_V_per_m2": -41.1, "asymmetry": 0.0, "Vzz_axis": "along c (towards a neighbouring F)", "isotope": "191Ir", "quadrupole_coupling_size_MHz": 811, "highest_NQR_line_MHz": 406}, "F1": {"Vzz_1e21_V_per_m2": 16.1, "asymmetry": 0.0}, "F2": {"Vzz_1e21_V_per_m2": 14.8, "asymmetry": 0.46}}}, "ground_state": {"method": "r²SCAN", "program": "dft", "energy_above_hull_meV_per_atom": 13, "magnetic_order": "antiferromagnetic"}, "notes_on_the_results": {"notes": ["By Löwdin's projections in the DFT code, Ir's d orbitals hold 6.76 electrons, and dxy + dx²−y² − (dxz + dyz)/2 − dz² is −0.67, with z along the axis of Vzz. These counts move charge from anions to cations, so they compare only between sites with like neighbours, and to about 0.03 electron. A positive imbalance makes Vzz more positive, but uneven p orbitals, which aren't counted, often outweigh it.", "The gradient at Ir is less sure than the known error says.", "The remaining notes are on the crystal's structure and ground state.", "The crystal's relaxation began in space group P2_1/c with 18 atoms in the primitive cell, and ended within 0.03 Å of the higher symmetry of space group I4/mmm.", "The crystal lies 13 meV per atom above another structure of this formula, one from OQMD in space group P-3m1.", "Without a U, the gap in r²SCAN of a compound with moments on an open d shell can be several times too narrow.", "We don't give the band gap with spin–orbit coupling, which is in doubt."]}, "run_times": {"this_property": ["r²SCAN single point with electric field gradients (36 atoms, 64 k-points, spin-polarised): 43 s on 16 vCPUs (Intel Xeon).", "r²SCAN single point (36 atoms, 64 k-points, spin-polarised): 1.9 min on 16 vCPUs (Intel Xeon).", "Together these used 43 vCPU-minutes."]}}